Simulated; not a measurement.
{"formula": "ScWMn", "space_group": "Imma", "property": "magnetic ground state among collinear orders", "method": {"name": "r²SCAN", "program": "dft", "known_error": "On metals of V to Ni other than oxides and halides in our tests, it told rightly whether a magnet has a net moment or is an antiferromagnet in 82 of 96, made strong magnets' net moments 14% too large on average, and gave moments to 13 of 22 that have no magnetic order."}, "notes": ["The moments are spins alone, and a site's is that within a sphere whose radius is about 0.4 of its atom's shortest bond.", "The values with spin–orbit coupling rest on a further run, with no atom moved and the spins started along c. All the others leave it out.", "r²SCAN can give a metal moments that are too large, or that the real one lacks, and can choose the wrong order."], "caution": "Some of these results are doubtful; see the notes after them.", "values": {"magnetic_order": "antiferromagnetic", "kind_of_order_is_decided_in_this_method": true, "net_moment_μB_per_formula_unit": 0.0, "site_moments_μB": {"Sc": [0.18, -0.18], "Mn": [2.59, -2.59]}, "with_spin_orbit": {"sizes_of_spin_moments_μB": {"Sc": 0.18, "Mn": 2.58}}, "without_it_on_the_same_k_points": {"sizes_of_spin_moments_μB": {"Sc": 0.18, "Mn": 2.59}}, "list_of_orders": [{"order": "the ground state's order (spins opposed in none of the Mn–Mn pairs at 2.71 Å, all at 4.47 Å and none at 5.15 Å)", "energy_meV_per_magnetic_atom": -92}, {"order": "spins opposed in half of the Mn–Mn pairs at 2.71 Å, half at 4.47 Å and none at 5.15 Å", "energy_meV_per_magnetic_atom": -69}, {"order": "spins opposed in none of the Mn–Mn pairs at 2.71 Å, 3/4 at 4.47 Å and half at 5.15 Å", "energy_meV_per_magnetic_atom": -63}, {"order": "spins opposed in all of the Mn–Mn pairs at 2.71 Å, none at 4.47 Å and none at 5.15 Å", "energy_meV_per_magnetic_atom": -48}, {"order": "parallel spins", "energy_meV_per_magnetic_atom": 0}]}, "structure": {"cell": {"a": 5.307, "b": 5.144, "c": 7.414}, "sites": [["Sc", "4e", 0, 0.25, 0.6249], ["W", "4a", 0, 0, 0], ["Mn", "4c", 0.25, 0.25, 0.25]], "relaxed_in": "r²SCAN", "starting_structure": "a calculated one from the Alexandria database"}, "ground_state": {"method": "r²SCAN", "program": "dft", "energy_above_hull_meV_per_atom": 115}, "notes_on_the_results": {"notes": ["By their coarse meshes of k-points, the list's energies can be several meV off.", "Spins are parallel out to 2.65 Å, and opposed in all of the Mn–Mn pairs at 4.51 Å and in none at 5.14 Å. The spins form alternating (001) layers, 3.7 Å apart.", "This is the lowest state found from 17 collinear starts. The list's distances and energies, per Mn, are from rougher runs with fewer k-points, on the structure relaxed from parallel spins. With the two compared states relaxed and with the full k-points, this state lies 107 meV per Mn below parallel spins. The list leaves out further states, from −38 up."]}}